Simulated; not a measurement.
{"material": "amorphous SiO₂/largely crystalline HfO₂ with an oxide layer of 75% Tc and 25% Nb", "family": "dipole layers between amorphous silica and largely crystalline hafnia", "design": {"dopant": "Nb", "codopant": "Tc", "share": 75}, "added_cations_1e14_per_cm2": {"Nb": 1.81, "Tc": 5.44}, "method": "Learned potentials made this structure. NEP89 quenched the two films, and PET-MAD relaxed them, and then, with every mass set to 25 u, melted the middle of the stack at 5000 K, held it at 3200 K for 4.5 ps, cooled it to 1400 K in 9 ps and then to 100 K, and relaxed it. r²SCAN at 500 eV (PAW, Γ point, dipole correction) then relaxed it for up to 12 steps, towards 0.12 eV/Å. Atoms tagged 0 stayed where the potentials put them, and those tagged 2 moved as one body. The undoped stacks' and crystalline oxides' values were calculated beforehand in the DFT code, with the same PAW files. A threshold shift is the vacuum step of a blank, which is the same stack with a layer of HfO₂, less this stack's. In trials with Tc alone, no chain of bonds joined the silica to the hafnia in 8 of 11 cells. The shift of such a cell is that of two separate faces with the oxide between them, and not of a bonded gate stack.", "check_against_measurements": "This method missed its check: for six elements, differences between mean shifts were 0.32 V off, where 0.25 was allowed and predicting no change gives 0.44. That supports a large change's direction, and not its size. The other quantities are unchecked. No measured shift was compared for Nb. No measured shift was compared for Tc.", "limits": "There is no silicon channel, gate metal or fixed charge, and the layer was put at the interface by hand. The potentials have no explicit long-range electrostatics. PET-MAD's energies favour large dipoles more than r²SCAN's do, so it probably exaggerates differences between layers. The slab's free faces can set its gap. The melt's height is fixed by an assumed volume for each oxide, which the added thickness mostly repeats.", "note": "This is one small glass. Its step scatters from glass to glass by 0.6 to 1.2 V, depending on the layer, so only the mean of many is a prediction. A state's shares are as the DFT code divides it among the atoms, and another division would give other shares.", "zero_of_the_shifts": "The blank only adds HfO₂ to HfO₂, which should shift nothing, yet its vacuum step lies 0.26 ± 0.05 V from that of the stack with no layer, for an unknown cause. So the zero of these shifts is unsure by about that much, and those from the blank were mostly more negative than the measured ones.", "r2SCAN": {"vacuum_step_hafnia_less_silica_eV": -2.376, "slab_gap_eV": 0.779, "highest_filled_state_shares": {"O": 0.96, "Si": 0.04, "Hf": 0.0, "Tc": 0.0, "Nb": 0.0}, "lowest_empty_state_shares": {"O": 0.46, "Si": 0.0, "Hf": 0.02, "Tc": 0.51, "Nb": 0.01}, "threshold_shift_V": 0.731, "largest_force_left_eV_per_angstrom": 0.087, "dopants": {"Nb": {"effective_coordination_number": 5.17, "oxygen_bond_angstrom": 1.943, "share_of_its_oxygens_on_Si": 0.0, "share_of_its_oxygens_on_Hf": 0.73}, "Tc": {"effective_coordination_number": 3.97, "oxygen_bond_angstrom": 1.732, "share_of_its_oxygens_on_Si": 0.0, "share_of_its_oxygens_on_Hf": 0.44}}, "Si_O_Si_bridges": 48, "oxygens_on_one_Si": 0, "O_O_bonds": 0}, "structure_from_the_learned_potentials": {"cell_angstrom": [10.5, 10.5, 32.0], "elements": "O Si Si O O Si Si O O Si O O Si O O O O O Si O O O O O O O O O Si O O Si O O O Si Si O O O Si O O O Si O O Si O O Si Si Si O Si O O O O Si O O Si Si Si O Si Si O O O O O O Hf O Hf Hf O O O O Hf Hf O Hf O O O O O O Hf Hf O O Hf Hf O O Hf O O Hf Hf O O O O Hf Hf O O Hf O O Hf O O O O O Hf O O Hf O Hf O Hf O O O O Hf O O O Hf O O O O Hf O O Tc O Nb O O Tc O O O O O O O O O Tc Tc O O O O O O O O Tc O Tc O Nb O O", "tags": "0111010000010110100011110101010100000000111101111010001110010101110110011122112221212211122212112211221222211112112111221212121112222212112211211111111111111111111111111111111111", "positions_angstrom": [[0.079, 10.281, 7.797], [7.526, 2.804, 11.681], [6.984, 5.568, 10.873], [1.221, 3.577, 9.932], [1.404, 2.57, 7.593], [6.485, 3.228, 9.176], [5.028, 10.358, 7.161], [2.867, 2.865, 5.483], [10.083, 4.404, 7.816], [9.795, 4.608, 6.205], [2.537, 8.238, 8.565], [7.628, 2.522, 10.08], [1.362, 2.436, 5.971], [8.953, 8.549, 11.826], [4.505, 0.422, 11.104], [9.0, 10.304, 5.638], [7.784, 6.871, 10.339], [5.268, 10.115, 8.74], [1.043, 3.939, 8.393], [8.203, 4.44, 5.854], [8.647, 9.144, 9.257], [5.683, 6.168, 11.634], [0.764, 2.244, 12.054], [0.651, 8.911, 10.303], [4.459, 1.349, 6.857], [0.121, 10.319, 12.456], [0.972, 0.906, 5.581], [4.438, 8.238, 10.424], [0.024, 10.211, 6.159], [1.453, 4.784, 12.215], [4.045, 9.175, 6.628], [4.681, 2.049, 11.167], [6.815, 3.069, 7.637], [0.403, 8.743, 5.638], [2.076, 5.134, 7.998], [9.358, 0.05, 8.849], [3.682, 5.298, 8.22], [0.218, 3.483, 5.444], [10.279, 6.094, 5.755], [7.656, 1.917, 5.518], [4.324, 6.708, 10.952], [0.238, 4.689, 18.096], [7.722, 4.446, 11.822], [3.288, 2.819, 11.561], [0.621, 7.326, 6.378], [3.927, 5.617, 9.791], [5.98, 2.429, 12.12], [5.18, 9.672, 10.301], [6.658, 9.357, 10.886], [2.228, 7.192, 6.167], [0.041, 8.816, 11.833], [4.264, 2.882, 6.329], [7.805, 0.562, 6.383], [8.265, 0.832, 7.928], [10.082, 1.199, 11.745], [5.088, 2.557, 9.669], [6.525, 4.81, 9.513], [6.435, 10.212, 6.379], [4.238, 3.925, 7.586], [1.61, 6.351, 11.815], [4.31, 6.599, 7.466], [1.227, 6.472, 10.225], [3.308, 7.849, 7.176], [1.741, 3.364, 11.453], [1.134, 7.77, 9.245], [9.838, 0.881, 10.155], [7.058, 3.302, 6.066], [7.966, 8.467, 10.563], [3.162, 6.703, 12.058], [5.545, 3.432, 5.449], [0.199, 7.421, 7.963], [8.698, 1.882, 12.336], [7.72, 3.15, 19.586], [4.382, 7.123, 22.839], [4.211, 3.753, 25.03], [0.33, 3.756, 26.504], [5.767, 8.875, 22.373], [3.055, 7.35, 21.239], [5.627, 5.508, 24.547], [3.097, 5.502, 24.742], [2.771, 0.251, 26.552], [1.031, 0.987, 15.92], [6.875, 2.002, 26.13], [0.707, 5.338, 22.413], [8.348, 5.503, 24.742], [6.876, 9.001, 26.13], [5.589, 2.296, 21.173], [5.13, 3.884, 18.862], [7.516, 8.726, 17.896], [8.02, 7.251, 26.554], [5.58, 3.756, 26.502], [5.624, 2.006, 24.545], [3.476, 2.301, 22.002], [1.626, 9.0, 26.132], [9.487, 8.632, 20.815], [6.897, 7.179, 22.719], [1.626, 5.502, 26.132], [4.213, 7.253, 25.031], [1.702, 3.511, 22.286], [7.059, 10.304, 22.562], [1.626, 2.002, 26.13], [0.33, 0.255, 26.503], [6.559, 8.297, 20.459], [9.463, 3.753, 25.03], [9.462, 7.254, 25.03], [0.329, 7.257, 26.506], [0.375, 2.006, 24.546], [9.652, 5.506, 20.935], [7.08, 3.842, 22.786], [5.496, 1.812, 19.22], [8.221, 7.205, 21.164], [3.098, 9.002, 24.742], [4.334, 5.575, 20.743], [6.595, 1.68, 22.738], [8.021, 0.251, 26.553], [4.354, 3.882, 22.949], [5.527, 8.6, 18.69], [10.0, 0.158, 22.932], [2.771, 7.249, 26.555], [3.097, 2.004, 24.741], [9.596, 7.184, 22.889], [8.348, 9.003, 24.742], [2.841, 10.387, 20.15], [2.772, 3.752, 26.556], [9.397, 1.716, 17.82], [9.462, 0.253, 25.029], [1.651, 7.139, 22.708], [5.716, 5.412, 22.438], [4.736, 10.402, 19.057], [4.211, 0.253, 25.029], [5.579, 0.257, 26.503], [0.377, 5.507, 24.548], [8.348, 2.004, 24.74], [5.579, 7.256, 26.506], [0.251, 8.833, 22.309], [0.376, 9.006, 24.546], [1.63, 5.89, 20.49], [7.377, 0.718, 19.414], [6.876, 5.502, 26.132], [5.626, 9.006, 24.547], [1.882, 0.919, 21.718], [9.802, 9.575, 16.949], [8.022, 3.752, 26.554], [0.121, 1.952, 22.199], [5.798, 6.392, 18.096], [1.862, 8.948, 15.858], [4.783, 7.792, 15.192], [3.904, 7.537, 19.27], [0.215, 6.011, 19.163], [9.731, 3.84, 22.878], [8.406, 1.959, 21.79], [4.565, 2.33, 16.06], [10.032, 2.963, 20.385], [7.081, 5.389, 20.857], [4.46, 0.704, 22.905], [0.753, 7.537, 12.564], [10.072, 0.549, 20.149], [4.942, 8.737, 16.737], [3.142, 5.39, 17.979], [3.626, 6.58, 15.369], [1.651, 8.846, 20.786], [8.93, 1.595, 19.41], [1.032, 10.065, 16.775], [8.816, 7.002, 16.137], [5.893, 1.831, 17.184], [3.176, 2.46, 17.027], [0.361, 7.609, 18.06], [6.274, 7.086, 14.844], [4.308, 1.181, 14.853], [4.923, 3.825, 15.371], [4.069, 9.184, 21.281], [4.528, 5.523, 18.886], [3.495, 1.868, 20.006], [9.026, 7.884, 17.512], [4.348, 8.8, 13.91], [8.329, 3.924, 21.259], [8.742, 6.723, 18.95], [1.869, 10.329, 18.312]]}, "structure_after_r2SCAN": {"cell_angstrom": [10.5, 10.5, 32.0], "elements": "O Si Si O O Si Si O O Si O O Si O O O O O Si O O O O O O O O O Si O O Si O O O Si Si O O O Si O O O Si O O Si O O Si Si Si O Si O O O O Si O O Si Si Si O Si Si O O O O O O Hf O Hf Hf O O O O Hf Hf O Hf O O O O O O Hf Hf O O Hf Hf O O Hf O O Hf Hf O O O O Hf Hf O O Hf O O Hf O O O O O Hf O O Hf O Hf O Hf O O O O Hf O O O Hf O O O O Hf O O Tc O Nb O O Tc O O O O O O O O O Tc Tc O O O O O O O O Tc O Tc O Nb O O", "tags": "0111010000010110100011110101010100000000111101111010001110010101110110011122112221212211122212112211221222211112112111221212121112222212112211211111111111111111111111111111111111", "positions_angstrom": [[0.079, 10.281, 7.797], [7.521, 2.793, 11.673], [6.991, 5.559, 10.878], [1.213, 3.581, 9.937], [1.404, 2.57, 7.593], [6.48, 3.224, 9.171], [5.028, 10.358, 7.161], [2.867, 2.865, 5.483], [10.083, 4.404, 7.816], [9.795, 4.608, 6.205], [2.537, 8.238, 8.565], [7.622, 2.513, 10.076], [1.362, 2.436, 5.971], [8.965, 8.551, 11.826], [4.508, 0.406, 11.098], [9.0, 10.304, 5.638], [7.801, 6.859, 10.356], [5.268, 10.115, 8.74], [1.043, 3.939, 8.393], [8.203, 4.44, 5.854], [8.66, 9.138, 9.263], [5.685, 6.154, 11.633], [0.746, 2.259, 12.062], [0.66, 8.912, 10.303], [4.459, 1.349, 6.857], [0.124, 10.32, 12.465], [0.972, 0.906, 5.581], [4.463, 8.22, 10.393], [0.024, 10.211, 6.159], [1.48, 4.788, 12.22], [4.045, 9.175, 6.628], [4.674, 2.032, 11.152], [6.815, 3.069, 7.637], [0.403, 8.743, 5.638], [2.076, 5.134, 7.998], [9.358, 0.05, 8.849], [3.682, 5.298, 8.22], [0.218, 3.483, 5.444], [10.279, 6.094, 5.755], [7.656, 1.917, 5.518], [4.335, 6.7, 10.931], [0.395, 4.679, 17.804], [7.724, 4.431, 11.828], [3.278, 2.794, 11.555], [0.621, 7.326, 6.378], [3.927, 5.597, 9.794], [5.973, 2.42, 12.105], [5.192, 9.661, 10.292], [6.669, 9.348, 10.886], [2.228, 7.192, 6.167], [0.052, 8.819, 11.826], [4.264, 2.882, 6.329], [7.805, 0.562, 6.383], [8.265, 0.832, 7.928], [10.08, 1.198, 11.743], [5.083, 2.552, 9.662], [6.532, 4.804, 9.52], [6.435, 10.212, 6.379], [4.238, 3.925, 7.586], [1.623, 6.356, 11.807], [4.31, 6.599, 7.466], [1.231, 6.474, 10.225], [3.308, 7.849, 7.176], [1.74, 3.364, 11.449], [1.137, 7.77, 9.238], [9.846, 0.877, 10.158], [7.058, 3.302, 6.066], [7.975, 8.458, 10.561], [3.172, 6.722, 12.038], [5.545, 3.432, 5.449], [0.199, 7.421, 7.963], [8.683, 1.859, 12.334], [7.832, 3.224, 19.21], [4.433, 7.178, 22.476], [4.268, 3.788, 24.664], [0.386, 3.79, 26.138], [5.82, 8.95, 22.013], [3.12, 7.4, 20.89], [5.683, 5.542, 24.181], [3.154, 5.537, 24.376], [2.828, 0.286, 26.186], [1.14, 1.037, 15.481], [6.931, 2.037, 25.764], [0.79, 5.345, 22.068], [8.405, 5.538, 24.376], [6.932, 9.036, 25.764], [5.658, 2.316, 20.797], [5.196, 3.932, 18.522], [7.689, 8.812, 17.542], [8.077, 7.286, 26.188], [5.637, 3.79, 26.136], [5.681, 2.04, 24.179], [3.542, 2.324, 21.651], [1.683, 9.035, 25.766], [9.599, 8.605, 20.37], [6.94, 7.244, 22.358], [1.682, 5.536, 25.766], [4.269, 7.288, 24.665], [1.777, 3.543, 21.943], [7.134, 10.348, 22.224], [1.682, 2.037, 25.764], [0.386, 0.29, 26.137], [6.646, 8.358, 20.077], [9.52, 3.787, 24.664], [9.518, 7.289, 24.664], [0.386, 7.292, 26.14], [0.432, 2.041, 24.18], [9.747, 5.551, 20.572], [7.151, 3.885, 22.411], [5.529, 1.844, 18.844], [8.277, 7.249, 20.823], [3.155, 9.036, 24.376], [4.435, 5.638, 20.377], [6.66, 1.726, 22.376], [8.078, 0.286, 26.187], [4.435, 3.914, 22.574], [5.556, 8.649, 18.342], [10.055, 0.179, 22.563], [2.827, 7.284, 26.189], [3.154, 2.039, 24.375], [9.621, 7.256, 22.521], [8.404, 9.038, 24.376], [2.877, 10.439, 19.773], [2.828, 3.786, 26.19], [9.474, 1.715, 17.519], [9.518, 0.288, 24.663], [1.692, 7.178, 22.333], [5.787, 5.452, 22.08], [4.748, 10.453, 18.638], [4.267, 0.288, 24.663], [5.636, 0.292, 26.137], [0.433, 5.542, 24.182], [8.404, 2.038, 24.374], [5.636, 7.291, 26.14], [0.298, 8.865, 21.926], [0.433, 9.041, 24.18], [1.748, 5.891, 20.138], [7.407, 0.772, 19.088], [6.933, 5.536, 25.766], [5.683, 9.04, 24.181], [1.953, 0.956, 21.369], [9.932, 9.574, 16.492], [8.078, 3.786, 26.188], [0.185, 1.964, 21.832], [5.925, 6.45, 17.766], [2.058, 9.022, 15.52], [5.016, 7.844, 14.806], [3.966, 7.565, 18.895], [0.338, 6.016, 18.831], [9.794, 3.883, 22.513], [8.464, 1.997, 21.403], [4.786, 2.392, 15.691], [10.125, 3.016, 20.047], [7.176, 5.454, 20.498], [4.534, 0.712, 22.53], [0.764, 7.541, 12.567], [10.147, 0.603, 19.866], [5.156, 8.776, 16.374], [3.28, 5.467, 17.556], [3.823, 6.669, 14.978], [1.724, 8.888, 20.42], [8.979, 1.624, 19.106], [1.145, 10.131, 16.358], [8.878, 7.052, 15.799], [6.094, 1.928, 16.856], [3.396, 2.454, 16.677], [0.431, 7.593, 17.658], [6.493, 7.103, 14.482], [4.58, 1.243, 14.482], [5.109, 3.9, 15.021], [4.149, 9.228, 20.86], [4.633, 5.576, 18.515], [3.546, 1.907, 19.659], [9.118, 7.9, 17.192], [4.627, 8.881, 13.538], [8.419, 3.967, 20.889], [8.816, 6.693, 18.517], [1.874, 10.406, 17.938]]}, "run_times": ["melt and quench of 2 cells with the learned potential PET-MAD, 64 runs (178 atoms): 2,289 to 5,426 s each on 4 vCPUs (AMD EPYC, Intel Xeon).", "r²SCAN relaxation, 127 runs (178 atoms): 216 to 880 s each on 16 vCPUs (AMD EPYC, Intel Xeon).", "HSE06 single point, 4 runs (178 atoms): 954 to 1,669 s each on 16 vCPUs (AMD EPYC, Intel Xeon)."]}